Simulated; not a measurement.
{"formula": "Na2CaBiH", "space_group": "P4/mmm", "property": "band gap", "method": {"name": "HSE06, without phonons or spin–orbit coupling, but for the values that name the coupling", "program": "dft", "known_error": "In our tests on 56 compounds of Tl, Pb or Bi, HSE06 without spin–orbit coupling missed the measured gap by 0.5 eV on average, and was usually too wide."}, "notes": ["The change that spin–orbit coupling makes to the gap is from HSE06 made self-consistent with it.", "The gap with the coupling is the one to compare with measurement.", "In our tests on 16 gaps under 4 eV, HSE06 with the coupling was 0.2 eV narrower than measured on average, and it can be 1 eV narrower in an ionic crystal."], "values": {"band_gap_eV": 0.88, "gap_type": "indirect", "valence_top_at": "M", "conduction_bottom_at": "A", "least_direct_gap_eV": 1.99, "least_direct_gap_at": "Z", "band_gap_with_spin_orbit_eV": 0.46, "least_direct_gap_with_spin_orbit_eV": 1.42}, "structure": {"cell": {"a": 4.712, "c": 5.072}, "sites": [["Na", "2e", 0, 0.5, 0.5], ["Ca", "1a", 0, 0, 0], ["Bi", "1c", 0.5, 0.5, 0], ["H", "1b", 0, 0, 0.5]], "relaxed_in": "r²SCAN", "starting_structure": "a calculated one from the Alexandria database"}, "ground_state": {"method": "r²SCAN", "program": "dft", "energy_above_hull_meV_per_atom": 23, "band_gap_eV": 0.77, "band_gap_with_spin_orbit_eV": 0.29, "magnetic_order": "none"}, "run_times": {"this_property": ["HSE06 single point, 2 runs (5 atoms): 5 s (32 k-points) and 8 s (128 k-points) on 16 vCPUs (Intel Xeon).", "HSE06+SOC single point (5 atoms, 32 k-points): 21 s on 16 vCPUs (Intel Xeon).", "Together these used 9.1 vCPU-minutes."]}}